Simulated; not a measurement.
{"formula": "VRh4Zn2Ga", "space_group": "P4/mmm", "property": "magnetic ground state among collinear orders", "method": {"name": "r²SCAN", "program": "dft", "known_error": "On metals of V to Ni other than oxides and halides in our tests, it told rightly whether a magnet has a net moment or is an antiferromagnet in 82 of 96, made strong magnets' net moments 14% too large on average, and gave moments to 13 of 22 that have no magnetic order. Its competing phases and elements may have used any of our builds. Put on one zero, their energies agreed within 0.13 meV per atom in nine of ten, but about one magnetic run in fifty ended in another state."}, "structure": {"cell": {"a": 4.197, "c": 6.053}, "sites": [["V", "1a", 0, 0, 0], ["Rh", "4i", 0, 0.5, 0.2491], ["Zn", "1b", 0, 0, 0.5], ["Zn", "1c", 0.5, 0.5, 0], ["Ga", "1d", 0.5, 0.5, 0.5]], "relaxed_in": "r²SCAN", "starting_structure": "a calculated one from the Open Quantum Materials Database"}, "values": {"magnetic_order": "none", "kind_of_order_is_decided_in_this_method": true, "net_moment_μB_per_formula_unit": 0.0}, "ground_state": {"method": "r²SCAN", "program": "dft", "energy_above_hull_meV_per_atom": 0}, "notes_on_the_results": {"notes": ["No lower state came from starting with parallel or opposed spins."]}}